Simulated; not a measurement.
{"series": "Co(CO)4* → Co(CO)3* + CO*, on the clean faces of conductors", "what_changes": "the face", "about": "These values are gathered from the members' own records, and the series may have further members that aren't given here. A pair of members is compared in the methods that have both. The methods disagree on it if two put it in opposite orders, each by more than any stated margin, and it's otherwise too close to tell if one is within that margin. Signs are counted likewise. A percentage is null where the mean size is within the margin. Agreement between methods doesn't show that they're right.", "quantities": [{"quantity": "the reaction's energy, in eV", "methods_and_checks": ["Plane-wave PAW DFT. rev-vdW-DF2 made the structures and vibrations, from starts that learned potentials proposed, and r²SCAN+rVV10, optB88-vdW and RPBE are single points on those structures. optB88-vdW is close kin to rev-vdW-DF2, so their agreement shows little, and RPBE has no dispersion, so it binds large fragments too weakly. A star marks what is adsorbed. Each fragment is alone in its cell on a clean face, where a film that grows is crowded and rough. Energies are electronic, with no zero-point energy unless they say so. Against 9 binding energies of H, O and small molecules on Ru, Rh and Ir, derived from measurements, the mean absolute error was 0.33 eV (29% of the mean size) in rev-vdW-DF2, 0.49 (43%) in r²SCAN+rVV10, 0.33 (29%) in optB88-vdW and 0.29 (25%) in RPBE. In rev-vdW-DF2, all of them were too strong. RPBE's error is mostly that of NH₃ and two alkanes, which it binds too weakly or not at all. In rev-vdW-DF2, 7 differences between them of over 0.2 eV (0.61 on average) were 25% off, and 100% had the right sign. So rev-vdW-DF2 missed our pass mark (0.2 eV and 25%, with differences under 50% off and 85% right in sign). Trends between faces are barely tested. No measured case had a halogen, a precursor or a large ligand, or was on Mo or a compound. In all 26 whole reactions that were checked against tabulated enthalpies (of metal halides, carbonyls and RuO₄), all four methods put the way from the gaseous precursor to the film too far uphill, by a mean 1.6 to 1.9 eV a molecule (47% to 57% of the mean size). Their spread doesn't show this error, and how it's shared among the steps is unknown."], "members": [{"member": "Co(0001)", "note": "Co(CO)4* has a ligand that touches its Co only by another atom than the usual C, which is 2.58 Å away. Co(CO)4* has a ligand that touches its Co only by another atom than the usual C, which is 2.58 Å away. Co(CO)4* has a ligand that touches its Co only by another atom than the usual C, which is 2.47 Å away. Co(CO)4* changes the cell's moment by -3.5 μB in rev-vdW-DF2, but by -1.5 in r²SCAN+rVV10, so their magnetic states may differ. Co(CO)3* has a ligand that touches its Co only by another atom than the usual C, which is 2.59 Å away. Co(CO)3* has a ligand that touches its Co only by another atom than the usual C, which is 2.38 Å away.", "rev-vdW-DF2": -0.08, "r²SCAN+rVV10": -0.14, "optB88-vdW": -0.14, "RPBE": -0.46}, {"member": "CoAl(110)", "rev-vdW-DF2": -0.88, "r²SCAN+rVV10": -0.96, "optB88-vdW": -0.86, "RPBE": -0.92}, {"member": "CoSi₂(110)", "note": "Co(CO)4* has a pose 1.68 eV lower in rev-vdW-DF2 that counts as broken, though its Co–C distance is only 2.52 Å, so its energy depends on where a bond is taken to end.", "rev-vdW-DF2": -2.02, "r²SCAN+rVV10": -2.07, "optB88-vdW": -2.01, "RPBE": -2.28}, {"member": "CoSi₂(111)", "rev-vdW-DF2": -1.12, "r²SCAN+rVV10": -1.06, "optB88-vdW": -1.14, "RPBE": -1.23}], "agreement": {"margin": 0.05, "all methods but RPBE": {"on_each_member's_sign": {"agree": 4, "disagree": 0}, "on_each_pair's_order": {"agree": 6, "disagree": 0}}, "all methods": {"on_each_member's_sign": {"agree": 4, "disagree": 0}, "on_each_pair's_order": {"agree": 6, "disagree": 0}}, "r²SCAN+rVV10 against rev-vdW-DF2": {"on_each_member's_sign": {"agree": 4, "disagree": 0}, "on_each_pair's_order": {"agree": 6, "disagree": 0}, "mean_difference": -0.0325, "mean_absolute_difference_as_percent_of_the_mean_size": 6.1, "mean_absolute_difference_in_changes_between_members_as_percent_of_their_mean_size": 7.1}, "optB88-vdW against rev-vdW-DF2": {"on_each_member's_sign": {"agree": 4, "disagree": 0}, "on_each_pair's_order": {"agree": 6, "disagree": 0}, "mean_difference": -0.0125, "mean_absolute_difference_as_percent_of_the_mean_size": 2.7, "mean_absolute_difference_in_changes_between_members_as_percent_of_their_mean_size": 4.5}, "RPBE against rev-vdW-DF2": {"on_each_member's_sign": {"agree": 4, "disagree": 0}, "on_each_pair's_order": {"agree": 6, "disagree": 0}, "mean_difference": -0.197, "mean_absolute_difference_as_percent_of_the_mean_size": 19.3, "mean_absolute_difference_in_changes_between_members_as_percent_of_their_mean_size": 19.3}}}, {"quantity": "the barrier, as the rise from the reactants to the highest of them, the top and the products, in eV", "methods_and_checks": ["Plane-wave PAW DFT. rev-vdW-DF2 made the structures and vibrations, from starts that learned potentials proposed, and r²SCAN+rVV10, optB88-vdW and RPBE are single points on those structures. optB88-vdW is close kin to rev-vdW-DF2, so their agreement shows little, and RPBE has no dispersion, so it binds large fragments too weakly. A star marks what is adsorbed. Each fragment is alone in its cell on a clean face, where a film that grows is crowded and rough. Energies are electronic, with no zero-point energy unless they say so. Against 15 barriers of small molecules on Ru, Rh, Ir and NiAl, derived from measurements (three are those of functionals that match molecular beams, one of them RPBE), the mean absolute error was 0.41 eV (46% of the mean size) in rev-vdW-DF2, 0.50 (55%) in r²SCAN+rVV10, 0.35 (39%) in optB88-vdW and 0.16 (18%) in RPBE. On average rev-vdW-DF2 put the 7 from the gas 0.56 eV (77%) too low, the 5 splittings on the surface 0.29 eV (31%) too low and the 3 recombinations 0.28 eV (22%) too high. In rev-vdW-DF2, 29 differences between them of over 0.2 eV (0.87 on average) were 58% off, and 86% had the right sign. So rev-vdW-DF2 missed our pass mark (0.2 eV and 25%, with differences under 50% off and 85% right in sign). RPBE met it. Trends between faces are barely tested. No measured case had a halogen, a precursor or a large ligand, or was on Mo or a silicide. In all 26 whole reactions that were checked against tabulated enthalpies (of metal halides, carbonyls and RuO₄), all four methods put the way from the gaseous precursor to the film too far uphill, by a mean 1.6 to 1.9 eV a molecule (47% to 57% of the mean size). Their spread doesn't show this error, and how it's shared among the steps is unknown."]}]}